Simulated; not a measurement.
{"material": "amorphous Si₅₅Al₂₇B₁₁Ti₇ oxide", "nominal_atomic_percent": {"Al": 9.61, "B": 3.91, "O": 64.41, "Si": 19.57, "Ti": 2.49}, "how_its_cells_were_made": "The learned potential PET-MAD-S 1.6 cooled 6 melts of about 101 atoms (starting temperature 4200 to 4500 K) at 120 K/ps, with its pressure corrected to DFT's, to 45% of their starting temperature, and then to 300 K in a few ps. VASP, in r²SCAN+rVV10 without spin, then relaxed each glass's atoms and volume at 0 K. Springs kept the hot anions from pairing. So fast a quench leaves more disorder than a real glass has, and the composition may really crystallise or unmix.", "cell": "Number 4 of 6. One cell's values scatter about the glass's.", "atoms_in_the_cell": {"Al": 10, "B": 4, "O": 67, "Si": 20, "Ti": 3}, "structure": {"method": "A learned potential's quench, last relaxed in r²SCAN+rVV10 by our DFT code.", "cubic_cell_side_angstrom": 11.3, "positions_angstrom": {"Al": [[5.38, 6.01, 5.37], [1.85, 8.83, 0.25], [2.05, 5.91, 5.38], [4.8, 9.58, 5.37], [10.96, 10.99, 1.84], [4.53, 4.48, 0.59], [1.33, 9.99, 6.68], [3.04, 4.56, 3.47], [7.15, 3.84, 0.98], [2.51, 6.67, 1.99]], "B": [[0.02, 7.27, 6.62], [6.51, 6.4, 1.73], [10.39, 5.36, 8.03], [5.99, 4.67, 7.62]], "O": [[1.91, 6.07, 3.53], [6.07, 5.34, 0.94], [9.96, 0.49, 0.64], [7.97, 3.98, 10.8], [3.03, 10.0, 10.78], [0.03, 3.26, 1.95], [0.08, 2.12, 4.37], [10.06, 9.6, 10.11], [7.56, 9.82, 2.95], [9.48, 8.14, 3.88], [5.03, 10.0, 3.75], [1.71, 4.29, 5.81], [6.37, 5.57, 6.71], [0.36, 4.9, 0.01], [1.02, 8.66, 10.02], [10.03, 1.08, 6.43], [10.6, 2.63, 10.63], [2.36, 3.02, 3.23], [1.02, 0.92, 2.21], [3.47, 5.17, 1.8], [2.59, 6.78, 6.77], [9.04, 5.36, 4.36], [7.14, 6.26, 9.56], [0.52, 8.48, 6.63], [9.72, 9.13, 1.43], [6.64, 9.21, 8.54], [4.64, 4.45, 7.76], [0.54, 0.2, 10.2], [11.21, 4.33, 7.71], [10.08, 7.09, 11.11], [3.85, 5.33, 4.81], [2.29, 3.69, 8.45], [5.08, 7.88, 10.8], [4.37, 11.0, 8.86], [3.79, 8.46, 8.46], [9.32, 5.09, 8.81], [1.23, 7.17, 0.89], [0.22, 6.53, 5.41], [7.79, 6.33, 2.19], [5.48, 2.95, 0.99], [7.81, 3.76, 2.55], [6.11, 0.71, 2.23], [3.93, 4.51, 10.33], [1.03, 2.07, 6.9], [6.36, 5.46, 4.05], [9.47, 0.87, 9.14], [5.48, 9.83, 1.23], [10.63, 6.67, 7.64], [3.11, 9.42, 6.12], [8.41, 10.55, 7.23], [1.7, 2.36, 0.15], [3.29, 8.18, 1.42], [10.95, 10.44, 7.92], [5.66, 7.4, 2.04], [6.6, 0.66, 8.36], [5.84, 0.83, 10.84], [5.91, 10.42, 6.32], [6.88, 3.99, 8.43], [0.98, 11.19, 5.52], [1.09, 10.15, 1.14], [10.66, 6.09, 2.22], [4.44, 2.24, 9.14], [10.1, 10.66, 3.32], [3.69, 0.91, 1.09], [1.9, 10.28, 8.38], [7.85, 8.5, 11.03], [4.88, 7.77, 5.89]], "Si": [[3.82, 3.72, 8.94], [4.87, 8.37, 1.0], [9.45, 8.6, 11.2], [5.32, 0.92, 9.3], [6.09, 10.42, 2.62], [7.88, 4.8, 9.42], [3.55, 8.01, 6.92], [9.67, 0.13, 7.69], [11.15, 6.27, 0.69], [0.28, 9.98, 9.41], [0.9, 2.37, 3.01], [0.21, 1.27, 5.76], [1.27, 3.63, 7.2], [10.36, 1.03, 10.48], [3.28, 9.87, 9.16], [7.76, 5.14, 3.38], [9.14, 9.44, 2.96], [0.35, 3.3, 0.35], [6.85, 10.53, 7.6], [5.26, 1.29, 0.97]], "Ti": [[10.31, 6.54, 3.93], [6.64, 7.95, 9.82], [2.01, 0.57, 0.54]]}}, "density": {"method": "The volume that VASP's r²SCAN+rVV10 gave after the learned potential's quench.", "known_error": "It was 4% from the measured density (root mean square) in 45 oxide glasses and dense films.", "g_per_cm3": 2.41}, "thermal_conductivity": {"method": "Calculated by the harmonic theory of Allen and Feldman, in r²SCAN+rVV10 without spin, by our plane-wave PAW DFT code. That relaxed the cell's atoms again at its volume, to 0.003 eV/Å, and found its force constants by perturbation theory, at 500 eV and Γ. They were interpolated to 4×4×4 wavevectors, with the long-ranged forces of the Born charges. A mode's diffusivity sums its couplings to the others by the heat flux, and we gave that sum's delta function a Gaussian's standard deviation of 1.5 meV, which is four spacings of the lower half of the modes. The modes have Bose–Einstein statistics, and the structure is frozen at every temperature. Anharmonicity, the long free paths of sound waves, any electrons' heat and a film's interfaces are left out.", "known_error": "It usually reads low, and it failed its check on films. For about 55 bulk oxide glasses at room temperature, it gave a median 0.8 of the measured value, and 0.65 to 1.1 for eight in ten. About a quarter of those were measured as diffusivities, which we multiplied by our own heat capacities. For 19 oxide and nitride films the median was 0.8 too, but that range was 0.5 to 1.6, and it predicted the changes between one laboratory's films no better than assuming none. In–Zn and In–Ga–Zn oxides read 0.45 to 0.75, and no oxide of Hf or Zr could be checked. Other temperatures are nearly unchecked, and the cold values can be much lower still, as Si₃N₄'s was at 100 K.", "at_300_k_w_per_m_k": 0.845, "along_x_y_and_z_at_300_k_w_per_m_k": [0.838, 0.839, 0.858], "by_temperature_w_per_m_k": {"100 K": 0.414, "150 K": 0.58, "200 K": 0.697, "250 K": 0.781, "300 K": 0.845, "400 K": 0.932, "500 K": 0.986, "600 K": 1.02}}, "dielectric_response": {"method": "Perturbation theory in r²SCAN+rVV10 by our DFT code, on a shifted 2×2×2 mesh, with the ions' part from the harmonic modes at Γ. One soft mode can dominate that part in a cell.", "known_error": "These weren't themselves checked against measurements. In 356 oxide cells both constants were a median 2% above those of a method in VASP, whose static constant erred by about 25% against measured oxides. That one was 1.6 to 1.8 times too high for five of nine films with much La or Zr, and only 0.4 to 0.6 of the four highest measured constants, those of Nb₂O₅, SrTa₂O₆, LaLuO₃ and a bismuth borate.", "electronic_dielectric_constant": 2.41, "static_dielectric_constant": 5.15, "mean_born_charges_e": {"Al": 2.66, "B": 2.28, "O": -1.68, "Si": 3.29, "Ti": 3.68}}, "run_times": ["r²SCAN+rVV10 relaxation, perturbation theory with a field and Allen–Feldman sums in our DFT code (104 atoms): 508 s on 16 vCPUs (AMD EPYC)."]}